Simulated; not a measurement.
{"film": "amorphous InGaZnO₄", "defect": "one added H", "series": "Added H atoms in amorphous InGaZnO₄, from site to site", "method": "Plane-wave PAW DFT in our DFT code, at the one k-point (¼, ¼, ¼) and at the film's own fixed lattice. r²SCAN found the structures, with the middle of a smooth cutoff at 330 eV in the searches and then at 540 eV. HSE06, DD-PBE0 and HISS are single points at those structures, at 510 eV. DD-PBE0 has 1/ε∞ = 0.276 of exact exchange, by the film's calculated ε∞, and HISS is a double range-separated hybrid. An even number of electrons was relaxed without spin, and then tested for a lower magnetic state in r²SCAN, but in the hybrids only at saddles with a narrow gap. \"HSE06, relaxed\" is no single point, but has each structure converged again in HSE06. At each charge DFT relaxed starting structures about the site, and for a full shell that stayed there a learned potential proposed more. The lowest form at the site was taken, which needn't be the lowest in the cell. Where hops were searched, it then settled, step by step, into any lower minimum that it reaches with its electrons kept, either over less than 0.2 eV or, if that minimum is no hop away, by a way no higher than its lowest hop. Values are for the settled form unless they say otherwise. H was searched throughout one sphere, of radius 3.5 Å about an O, so its forms lie at different places. At +1 it's a hydroxyl. At −1 it was searched as H⁻ on metal, and separately as a hydroxyl beside two electrons that metals trap within 4.2 Å of the H, and a level takes the lower of those in each method unless it says otherwise. That second search mostly began by drawing two metals together as the O between them made way. It had no learned potential, hops or settling, so how fast its form arises is unknown, and charge 0 wasn't started from it. A formation energy has the Fermi level at the conduction edge, counts O from ½O₂ and H from ½H₂ at rest, and has Kumagai and Oba's correction for a charge's images. A level (q/q′) is the Fermi level at which those charges tie. Levels are counted from the same method's conduction edge in the perfect cell, with its atoms at rest, so a negative one is in the gap and a positive one in the band. That edge is at Γ, from a 2×2×2 mesh. Electrons that spread over more than a quarter of the atoms are the band's, and give no value. Atoms' shares and charges, lengths and harmonic wavenumbers are r²SCAN's. A free energy adds the ideal gas and three modes for each atom that comes or goes, and no other change in the film's vibrations or edges. To see whether the glass itself had relaxed, each full shell's form was undone, with any missing O put back in the best of up to 25 holes. A form one hop away wasn't, and may include such a gain. It's the end of one of the lowest few hops, and others may end lower. In, Ga and Zn count as bonded to O within 2.65, 2.35 and 2.5 Å, and to H within 2.45, 2.2 and 2.25. A bond to O is broken or made if it passes that by 0.15 Å on both sides. Coordinates are in Å from the O, the vacant site, the H or the middle of two H.", "film's_making": "The film is modelled by 8 cubic, periodic and stoichiometric cells of 168 atoms, with no surface and no hydrogen of their own. A learned potential cooled each from a melt, at 10 K/ps from 1,900 to 700 K, at no pressure. r²SCAN relaxed the cells to zero pressure, though a cube keeps a shear stress of about 1 GPa, and aged them: it put a vacancy (neutral, and +2) or a proton at each O, or a hydride beside each metal atom, relaxed, undid that and relaxed again, and kept any form that was over 0.04 eV lower with no O–O or metal–metal bond. A wider search can still find lower ones. A sputtered or ALD film isn't made so, and its structure may differ.", "known_errors": "At 34 sites r²SCAN's search was repeated with twice the effort and another seed. Of their 60 forms, 49 kept their energy within 0.05 eV. Seven came out lower, by up to 0.4 eV (about 30% of r²SCAN's gap), and four higher, by up to 0.75. Forms in five compositions were relaxed again in cells eight times as large, in r²SCAN at the lower cutoff and with no new search. Some bare vacancies then gave their electrons to the band, and fell by 0.4 to 1.5 eV (30% of r²SCAN's gap or more), so the small cell can hold forms that a film wouldn't. They were all three neutral ones whose filled level lay within 0.3 eV of the conduction edge, three of 13 from there to 0.7, and seven of nine at +1 within 0.6, but none of 13 deeper forms. With electrons kept at the defect, 39 levels moved by 0.05 eV (root mean square; 4% of that gap), and 81 formation energies by 0.06, but 20 others, in which more than five atoms move over 0.5 Å, by 0.18 (15%). At the same structures, 16 r²SCAN levels differed in VASP by 0.04 eV, and 40 formation energies by 0.07 (root mean squares; 3 and 5% of the gap). From each method's conduction edge, 29 levels lay on average 0.57 eV higher in r²SCAN than in the RPA with G₀W₀'s edge, and 0.40 higher in HSE06 (19 and 14% of G₀W₀'s gap). DD-PBE0's and HISS's differed from the RPA's by 2 and 5% of it (root mean squares), though their gaps are 17% wider. Those tests were made before the hydroxyl was searched at −1. With about twice the starts its energy stayed within 0.05 eV at 17 of 24 sites, fell at six, by up to 0.3 eV (about 25% of r²SCAN's gap), and rose at one, by 0.4. A site then also starts from the whole cell's other minima, which lowered about one in eight, by a median of 0.3 eV and up to 1.2. Others may be missed by as much. In cells eight times as large, 20 forms with two electrons trapped beside one H were relaxed again too. Five of the nine whose filled level lay over r²SCAN's conduction edge or within 0.3 eV of it gave them to the band, but none of 11 deeper ones. With their electrons kept, their levels moved by 0.05 eV (root mean square; 3% of r²SCAN's gap). With the hydroxyl, 13 r²SCAN levels differed in VASP by 0.02 eV (2% of the gap), and 11 lay on average 0.57 eV over the RPA's, HSE06's 0.36 over, DD-PBE0's 0.04 under and HISS's 0.06 over (19, 12, 1 and 2% of G₀W₀'s gap). The correction for images puts its whole charge at the H, which by a model of two point charges lowers its level by about 0.02 eV.", "lab_check": "We found no measured thermodynamic level or formation energy of this defect in an amorphous film, so those and their trends with composition are unchecked. r²SCAN and HSE06 make H a shallow donor in crystalline ZnO, In₂O₃ and β-Ga₂O₃, as H or muonium is observed to be, while DD-PBE0 and HISS put its (+1/−1) level 0.3 eV under β-Ga₂O₃'s conduction edge. In dense amorphous InGaZnO₄ each method makes the lowest H⁺ stabler than the lowest H⁻ up to the conduction edge, in all eight cells, and in HSE06 no neutral atom was stable at any of 58 sites, as measured carriers and muons imply. A hydroxyl beside two trapped electrons, which was searched after that check, is stabler than the cell's lowest H⁺ at the edge in one of them in DD-PBE0 and HISS, and in none in r²SCAN or HSE06. With no bar set, H⁻'s filled level there (at the 50 or so sites where it stood out from the valence band) was on average 27% shallower in HSE06 than a measured state that grows with H but may be OH's, and 3 to 6% deeper in HISS and DD-PBE0. Five of hydrogen's harmonic wavenumbers in crystalline ZnO and In₂O₃ were 5.3% from measured ones in r²SCAN (root mean square, with the stretches' anharmonicity taken out), which just misses our bar of 5%. HSE06's gap of amorphous InGaZnO₄ is 21% under measured ones, and DD-PBE0's and HISS's are 8 to 9% over.", "cell": {"atoms": "In24 Ga24 Zn24 O96", "side_Å": 12.85, "film's_density_g/cm³": 5.84}, "site": "cell 7, site 140, an O that was chosen at random, apart from its cell's others", "cell's_gap_eV": {"r²SCAN": 1.25, "HSE06": 2.35, "DD-PBE0": 3.3, "HISS": 3.25, "HSE06, relaxed": 2.42}, "calculated_static_permittivity_in_the_correction": 13.1, "charges": [{"charge": "+1", "starting_structures": "58, of which 11 went to another place or bonding", "hydrogen_is": "a hydroxyl", "hydrogen": [{"nearest_O_Å": 0.974, "next_O_Å": 2.32, "between_those_O_Å": 2.69, "nearest_O's_metals": "Zn at 2.08 Å (4 O), Ga at 2.13 Å (5 O), In at 2.18 Å (5 O)", "Bader_charge_e": 0.61}], "from_the_chosen_site_Å": 3.2, "film's_change": {"furthest_move": "O by 0.35 Å"}, "atoms_within_3.5_Å_xyz": "H 0.00 0.00 0.00; O -0.03 0.94 0.26; O -1.13 0.05 -2.02; O -0.11 -2.37 0.79; Zn -1.58 1.03 1.65; Ga -1.23 1.80 -1.27; In 2.07 1.51 0.34; O 2.24 0.83 -1.58; O -2.70 -0.41 1.24; O 0.93 -2.02 -2.26; O 2.54 0.42 2.01; O -2.45 2.17 0.18; In -2.13 -2.34 1.32; In -0.34 -3.24 -1.10", "H's_wavenumbers_cm⁻¹": [3626, 982, 696], "formation_energy_eV": {"r²SCAN": -1.24, "HSE06": -1.01, "DD-PBE0": -0.61, "HISS": -0.63, "HSE06, relaxed": -0.97}, "of_which_the_images'_correction_in_r²SCAN_eV": 0.12}, {"charge": "0", "searched_without": "any start from the hydroxyl beside trapped electrons, which with one electron may be a form too, and the lowest", "starting_structures": "2, of which 1 trapped their charge elsewhere in the film and 1 gave electrons to the conduction band", "no_form": "r²SCAN found none here, and the hybrids weren't tried."}, {"charge": "−1", "searched_as": "H⁻ on metal", "starting_structures": "45, of which 14 gave electrons to the conduction band and 1 went to another place or bonding", "hydrogen_is": "H on metal", "hydrogen": [{"nearest_O_Å": 2.543, "its_metals": "Ga at 1.83 Å (5 O), In at 1.88 Å (4 O)", "Bader_charge_e": -0.48}], "from_the_chosen_site_Å": 3.24, "film's_change": {"furthest_move": "In by 0.94 Å", "move_over_0.5_Å": "2 In and 1 O", "bonds_broken": "3 In–O", "bonds_made": "1 In–O and 1 Zn–O"}, "atoms_within_3.5_Å_xyz": "H 0.00 0.00 0.00; Ga 0.49 0.82 1.56; In -0.33 0.69 -1.71; O 2.30 0.02 1.09; O 0.24 -2.53 0.37; O 0.99 2.36 0.47; O -1.32 1.46 1.76; Ga -1.00 -1.92 1.59; O 0.08 -0.82 2.57; O -2.21 1.28 -0.99; O 1.69 1.00 -2.12; Zn 2.61 1.54 -0.22; O -0.94 -1.13 -2.67; In 2.28 -2.05 0.62; O -2.67 -1.38 1.09", "H's_wavenumbers_cm⁻¹": [1454, 968, 763], "highest_filled_Kohn–Sham_level_with_over_8%_on_H,_where_near_or_over_the_valence_edge_eV": {"r²SCAN": -1.26, "HSE06": -2.15, "DD-PBE0": -3.04, "HISS": -2.93, "HSE06, relaxed": -2.17}, "formation_energy_eV": {"r²SCAN": 1.68, "HSE06": 1.52, "DD-PBE0": 1.12, "HISS": 1.2, "HSE06, relaxed": 1.5}, "of_which_the_images'_correction_in_r²SCAN_eV": 0.12, "a_lower_form_one_hop_away": {"hop": "H moves among the metals", "barrier_in_r²SCAN_eV": 1.2, "formation_energy_eV": {"r²SCAN": 1.02, "HSE06": 0.85, "DD-PBE0": 0.43, "HISS": 0.41, "HSE06, relaxed": 0.81}}, "to_add_for_a_free_energy_eV": {"for its H, against 0.05 bar of H₂": {"100 °C": 0.31}}}, {"charge": "−1", "searched_as": "a hydroxyl beside two trapped electrons", "starting_structures": "96, of which 54 gave electrons to the conduction band and 4 trapped their charge elsewhere in the film. The structure given was relaxed from a minimum of another search in this cell", "hydrogen_is": "a hydroxyl", "hydrogen": [{"nearest_O_Å": 0.97, "next_O_Å": 2.4, "between_those_O_Å": 2.65, "nearest_O's_metals": "Ga at 1.92 Å (4 O), Ga at 2.06 Å (5 O)", "Bader_charge_e": 0.57}], "trapped_electrons": {"of_the_highest_filled_level": "In with 4 O has 19% (and gains 0.64 e), In with 5 O has 16% (and gains 0.49 e)", "closest_of_those_metals": "In–In at 2.78 Å, against 3.24 in the perfect film"}, "from_the_chosen_site_Å": 2.83, "film's_change": {"furthest_move": "O by 1.80 Å", "move_over_0.5_Å": "5 O, 1 In, 1 Zn and 2 Ga", "bonds_broken": "4 In–O, 2 Ga–O and 2 Zn–O", "bonds_made": "2 In–O and 3 Zn–O"}, "atoms_within_3.5_Å_xyz": "H 0.00 0.00 0.00; O 0.71 -0.27 -0.60; Ga -0.25 -1.35 -1.86; O -0.39 2.08 -1.15; Ga 1.41 1.53 -1.31; O 0.10 1.38 2.15; In 2.19 0.45 1.65; In -0.71 2.70 0.81; O -1.91 -0.69 -2.14; O 2.06 2.09 0.34; O -0.90 -2.73 -0.79; O -2.88 -1.22 1.04; Zn -1.67 -2.00 2.20", "H's_wavenumbers_cm⁻¹": [3685, 1016, 629], "trapped_electrons'_Kohn–Sham_level_eV": {"r²SCAN": -0.41, "HSE06": -1.04, "DD-PBE0": -1.9, "HISS": -1.59, "HSE06, relaxed": -1.14}, "formation_energy_eV": {"r²SCAN": 0.53, "HSE06": 0.13, "DD-PBE0": -0.32, "HISS": -0.46, "HSE06, relaxed": 0.12}, "of_which_the_images'_correction_in_r²SCAN_eV": 0.05, "relaxed_at_+1,_in_r²SCAN_at_the_lower_cutoff": {"over_the_form_given_at_+1_eV": 1.52, "film's_furthest_atom_from_its_first_place_Å": 1.38}}], "level_(+1/−1)_from_the_conduction_edge_eV": {"r²SCAN": 0.88, "HSE06": 0.57, "DD-PBE0": 0.15, "HISS": 0.08, "HSE06, relaxed": 0.54}, "that_level_with_each_form_at_−1_eV": {"searched as H⁻ on metal": {"r²SCAN": 1.46, "HSE06": 1.26, "DD-PBE0": 0.86, "HISS": 0.91, "HSE06, relaxed": 1.23}, "searched as a hydroxyl beside two trapped electrons": {"r²SCAN": 0.88, "HSE06": 0.57, "DD-PBE0": 0.15, "HISS": 0.08, "HSE06, relaxed": 0.54}}, "that_level_with_the_lower_forms_one_hop_away_eV": {"r²SCAN": 0.88, "HSE06": 0.57, "DD-PBE0": 0.15, "HISS": 0.08, "HSE06, relaxed": 0.54}, "stable_charge_at_the_conduction_edge,_before_any_hop": {"r²SCAN": "+1", "HSE06": "+1", "DD-PBE0": "+1", "HISS": "+1", "HSE06, relaxed": "+1"}, "those_methods_agree_on_it": true, "notes": ["In the second form at −1, the film doesn't go back once the defect is undone, but in r²SCAN stays 0.30 eV over where it began."], "note_on_the_runs": "A run of rough relaxations has up to four, with the time of all and the steps of the longest.", "run_times": ["rough r²SCAN relaxations of a search, in our DFT code, 32 runs (168 to 169 atoms): 43 to 427 s each on 8 vCPUs (AMD EPYC).", "relaxations with a learned potential, and not DFT, 2 runs (169 atoms): 6 to 7 s each on one shared H100.", "r²SCAN relaxation and single point, in our DFT code, 4 runs (168 to 169 atoms): 196 to 296 s each on 8 vCPUs (AMD EPYC, AMD EPYC 9755, Intel Xeon).", "single points in HSE06, DD-PBE0, HISS, with the search for lower states, in our DFT code, 3 runs (168 to 169 atoms): 36 to 38 s each on one H200.", "HSE06 relaxation and single point, in our DFT code, 3 runs (168 to 169 atoms): 21 to 26 s each on one H200.", "r²SCAN force constants by finite differences, in our DFT code, 3 runs (169 atoms): 232 to 671 s each on 8 vCPUs (AMD EPYC, AMD EPYC 9755).", "the molecule H₂ in each method, in our DFT code (2 atoms): 114 s on 8 vCPUs (AMD EPYC).", "rough r²SCAN relaxations of a search, in our DFT code, 27 runs (168 to 169 atoms): 111 to 4,016 s each on 4 vCPUs (AMD EPYC, AMD EPYC 9755, Intel Xeon).", "single points in HSE06, DD-PBE0, HISS, with the search for lower states, in our DFT code (169 atoms): 45 s on one H100.", "HSE06 relaxation and single point, in our DFT code (169 atoms): 26 s on one H100.", "r²SCAN relaxation and single point, in our DFT code (168 atoms): 13 s on one H200.", "single points in r²SCAN, HSE06, DD-PBE0, HISS, with the search for lower states, in our DFT code (168 atoms): 134 s on one H200.", "single points in HSE06, with the search for lower states, in our DFT code (168 atoms): 43 s on one H200."]}